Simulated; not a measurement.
{"formula": "MgNi2Sn", "space_group": "P6_3/mmc", "property": "optical response and colour of a metal", "method": {"name": "r²SCAN", "program": "dft", "known_error": "In our tests on 21 metals, its reflectance near 633 nm missed the measured one by 4 percentage points in the median, but by 19 to 28 in copper, TiN and AuAl₂, and in an earlier test by 38 in VN."}, "notes": ["The spectrum is that of independent particles, without local fields or spin–orbit coupling. The free electrons' damping isn't calculated, but taken as 0.1 eV. The transitions between bands are smeared by 0.1 eV, and their lifetimes, which would smooth peaks and dips, are left out.", "A reflectance is a flat surface's at normal incidence, and the colour is that of its mirror reflection in daylight. They and ε are means over polarisations. The film is free-standing and has that mean ε, and the sunlight is AM1.5G. The sphere is far smaller than the wavelength, and a value for a range is a mean over photon energy. The dip is the lowest clear local minimum from 390 to 750 nm, and its place is only rough.", "The lowest plasmon is taken as the first energy at which ε₁ rises through zero with an ε₂ under 2, or under 5 if that zero is sharp. The strongest peak of energy loss can lie far higher. Over 8 eV ε₁ often grazes zero, so the plasmon can be many eV wide, and another zero could have counted. Its energy hasn't been tested against measurement."], "caution": "The crystal's structure or ground state is in some doubt; see the notes after the results.", "values": {"unscreened_plasma_energy_of_free_electrons_eV": 5.86, "least_unscreened_plasma_energy_over_polarisations_eV": 4.55, "polarisation_of_plasmon_and_onset": "across c", "lowest_plasmon_eV": 14.77, "interband_onset_eV": null, "reflectance_percent": {"450 nm": 38, "550 nm": 54, "633 nm": 55, "650 nm": 55}, "permittivity_at_633_nm": {"ε1": -3.2, "ε2": 15}, "dip_in_reflectance": {"wavelength_nm": 440, "reflectance_percent": 37}, "interband_ε2": {"0.5 eV": 33, "0.75 eV": 16, "1 eV": 13, "1.25 eV": 15, "1.5 eV": 14, "2 eV": 14, "3 eV": 12, "5 eV": 6.4}, "plasmonic_quality_−ε1/ε2_at_633_nm": 0.21, "colour_CIELAB": {"L*": 78, "a*": -4, "b*": 14, "C*": 15}, "sunlight_absorbed_by_an_opaque_piece_percent": 40, "daylight_through_a_10_nm_film_percent": 33, "width_of_hyperbolic_range_eV": 0.0, "absorption_of_a_small_sphere_in_water_um2_per_um3": {"400 to 700 nm": 20, "700 to 1350 nm": 7.4}, "mean_interband_ε2_from_800_to_2500_nm": 17}, "structure": {"cell": {"a": 4.237, "c": 7.891}, "sites": [["Mg", "2c", "1/3", "2/3", 0.25], ["Ni", "4f", "1/3", "2/3", 0.5861], ["Sn", "2a", 0, 0, 0]], "relaxed_in": "r²SCAN", "starting_structure": "a calculated one from the Open Quantum Materials Database"}, "ground_state": {"method": "r²SCAN", "program": "dft", "energy_above_hull_meV_per_atom": 50, "magnetic_order": "none"}, "notes_on_the_results": {"notes": ["The free electrons' plasma energy is 5.86 eV (6.4 across c and 4.5 along c). The plasmon is given for light polarised across c, where the crystal conducts best. That polarisation's ε₁ first rises through zero at 2.62 eV, but with an ε₂ of 8.5 that is too damped to count as a plasmon. The lowest zero that is sharp, or has little loss, is the plasmon at 14.77 eV.", "Up to 8 eV, the mean ε₂ of the transitions between bands has a local peak of 16 at 3.3 eV. For light polarised across c, the ε₂ of the transitions between bands is already over 1 at 0.3 eV, the lowest energy that is looked at, so no onset is given. A clear window, in which it stays under 1 just above the plasmon, is looked for only where the plasmon lies under 5 eV.", "At 633 nm, by axis, ε is −5.7 + 14i across c and 1.8 + 18i along c. Depending on the polarisation, it reflects 58% across c and 51% along c, a contrast of 7 points.", "Between 0.5 and 5 eV, a small sphere of it in water absorbs with its most prominent peak at 2.57 eV, where its cross-section for each volume is 28 μm² per μm³ and ε is −0.73 + 8.5i for the polarisation that absorbs most. By 5 eV that cross-section has risen further, to 82. The sphere's plasmon needs ε₁ near −3.5 and a small ε₂.", "From 1.52 eV to 2.24 eV, ε₁ is negative for one polarisation and positive for another, and that is the widest of several such stretches. But to count as hyperbolic it has to be larger in size than ε₂ in both, and no such range is 0.05 eV wide. Within that stretch it comes nearest at 1.76 eV, where ε is −6.6 + 15i across c and 5.4 + 14i along c.", "The remaining notes are on the crystal's structure and ground state.", "Another structure of this formula, a measured one (COD 1522736) in space group Fm-3m, lies 36 meV per atom below the crystal."]}, "run_times": {"this_property": ["r²SCAN single point with independent-particle optics (8 atoms, 600 k-points, 120 bands, k·p interpolation between the k-points): 48 s on 4 vCPUs (AMD EPYC)."]}}